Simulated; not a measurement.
{"formula": "Mg2CdZn2Te5", "space_group": "I-4m2", "property": "Seebeck coefficient against doping and temperature", "of": {"carriers": "electrons"}, "method": {"name": "Boltzmann equation at a constant relaxation time, on HSE06's bands with spin–orbit coupling, as our own script fitted them to its levels and r²SCAN's", "program": "The DFT code and BoltzTraP2 26.3.1", "known_error": "In our only tests with gaps over 1 eV in r²SCAN, on three oxides and TiCoSb, whose gaps reach 2.2 eV, it fell short of all 14 measured coefficients, typically by a third. Our checks add no k-points between the lines that a note describes, so a value can occasionally be off by several times what they show, above all where many bands cross near an edge, as in a supercell."}, "notes": ["Each mass is that of one parabolic band with as many electrons and the same conductivity or Seebeck coefficient.", "The values without an axis are for grains of all orientations side by side.", "While one sign of carrier conducts, the coefficient depends on how the relaxation time changes with energy, and not on its length. The second set of values has scattering in proportion to the density of states, which in doped crystals missed measurements by more, nearly always falling short, and sometimes had the wrong sign.", "Doping only moves the Fermi level in the static crystal's bands, which is crude at 10²¹ per cm³. Phonon drag and polarons are left out, and whether the crystal can be so doped or so heated isn't calculated.", "The remaining notes are on the crystal's structure and ground state.", "The gap in r²SCAN+rVV10 is typically 20 to 30% too narrow, by our tests.", "With spin–orbit coupling a gap in r²SCAN+rVV10 is usually too narrow, so it needn't be nearer the real one than the gap without."], "caution": "Some of these results are doubtful; see the notes after them.", "structure": {"cell": {"a": 4.446, "c": 31.845}, "sites": [["Mg", "4e", 0, 0, 0.1979], ["Cd", "2a", 0, 0, 0], ["Zn", "4e", 0, 0, 0.4005], ["Te", "2c", 0, 0.5, 0.25], ["Te", "4f", 0, 0.5, 0.0538], ["Te", "4f", 0, 0.5, 0.6456]], "relaxed_in": "r²SCAN+rVV10", "starting_structure": "a calculated one, made by putting other elements into a structure from the Materials Project or the Crystallography Open Database and relaxing it with the learned potential PET-OMat"}, "values": {"net_doping_per_cm3": [1e+18, 1e+19, 1e+20, 1e+21], "seebeck_coefficient_microvolt_per_K": {"300 K": [-251, -92, -24, null], "600 K": [-342, -160, -54, null], "900 K": [-401, -214, -94, null]}, "seebeck_coefficient_with_scattering_by_density_of_states_microvolt_per_K": {"300 K": [-204, -56, 2, null], "600 K": [-286, -109, 3, null], "900 K": [-337, -150, -7, null]}, "seebeck_coefficient_by_axis_microvolt_per_K": {"a": {"300 K": [-251, -93, -27, null], "600 K": [-342, -162, -63, null], "900 K": [-405, -218, -107, null]}, "c": {"300 K": [-251, -92, -15, null], "600 K": [-340, -158, -30, null], "900 K": [-392, -202, -54, null]}}, "conductivity_over_relaxation_time_1e18_per_ohm_m_s": {"300 K": [0.18, 1.7, 11, null], "600 K": [0.17, 1.6, 11, null], "900 K": [0.15, 1.4, 10, null]}, "conductivity_over_relaxation_time_by_axis_1e18_per_ohm_m_s": {"a": {"300 K": [0.19, 1.7, 12, null], "600 K": [0.17, 1.6, 12, null], "900 K": [0.16, 1.5, 11, null]}, "c": {"300 K": [0.17, 1.5, 9.3, null], "600 K": [0.15, 1.4, 8.5, null], "900 K": [0.13, 1.3, 7.5, null]}}, "fermi_level_above_the_conduction_band_bottom_eV": {"300 K": [0.0, 0.1, 0.41, null], "600 K": [-0.07, 0.08, 0.39, null], "900 K": [-0.17, 0.04, 0.36, null]}, "conductivity_mass_in_electron_masses": {"300 K": [0.16, 0.17, 0.25, null], "600 K": [0.17, 0.18, 0.26, null], "900 K": [0.19, 0.2, 0.28, null]}, "seebeck_mass_in_electron_masses": {"300 K": [0.15, 0.15, 0.17, null], "600 K": [0.15, 0.16, 0.2, null], "900 K": [0.16, 0.17, 0.24, null]}, "highest_power_factor_over_relaxation_time_1e10_W_per_m_K2_s": {"300 K": 1.5, "600 K": 5.0, "900 K": 15}, "doping_at_that_power_factor_per_cm3": {"300 K": 5e+18, "600 K": 2e+20, "900 K": 2e+20}, "seebeck_coefficient_at_that_power_factor_microvolt_per_K": {"300 K": -135, "600 K": -57, "900 K": -93}, "with_a_coefficient_of_at_least_100_microvolt_per_K": {"highest_power_factor_over_relaxation_time_1e10_W_per_m_K2_s": {"600 K": 4.1, "900 K": 8.2}, "doping_at_that_power_factor_per_cm3": {"600 K": 1e+19, "900 K": 7e+19}, "seebeck_coefficient_at_that_power_factor_microvolt_per_K": {"600 K": -138, "900 K": -101}}, "gap_of_these_bands_eV": 2.04}, "ground_state": {"method": "r²SCAN+rVV10", "program": "dft", "energy_above_hull_meV_per_atom": 15, "magnetic_order": "none"}, "notes_on_the_results": {"notes": ["The bands are r²SCAN's, corrected by a fit to HSE06's own levels at 36 k-points. Near the edges the fit misses a point that is left out of it by about 1 meV, on average.", "The bands have a gap of 2.04 eV, against a gap of 1.69 eV in r²SCAN with spin–orbit coupling.", "The sums count the calculated bands' states within 1.2 eV of the band edges, with BoltzTraP2's limit on the Fermi function's argument (fd._FD_XMAX) set to 60. For the second set, our script finds the mean squared velocity at each energy in bins of 0.005 meV, on up to eight randomly shifted k-meshes.", "BoltzTraP2 interpolated the bands from 303 k-points that symmetry leaves distinct, and misses further points near the edges by about 1 meV. The crystal's lattice planes lie up to 15.9 Å apart, so each k-point near a band edge was put on a line of 16 across the zone, at right angles to those planes. As a check, the sums were repeated with lines of half as many, and with a Fourier series that is smoother from one line to the next, each time with other random shifts. That changes the given tables of Seebeck coefficients and conductivities by 2% or less, with a coefficient's size taken as at least 86 μV/K and at most 500.", "A null Seebeck coefficient at one doping is where the Fermi level would lie over 0.5 eV beyond the gap, which wasn't calculated.", "The highest power factor is sought among the dopings of 10¹⁷ to 10²¹ per cm³ that give the coefficient the carriers' own sign, and leave the Fermi level within 0.5 eV of the gap. At 600 and 900 K it is still rising at one of those limits. At 600 and 900 K its coefficient is under 100 μV/K in size, so the carriers' own conduction of heat would leave a poor thermoelectric."]}, "run_times": {"this_property": ["r²SCAN single point, 2 runs (10 atoms): 8 s (25 k-points) and 16 s (144 k-points) on 4 vCPUs (AMD EPYC).", "r²SCAN single point with band energies, 4 runs (10 atoms, 25 k-points): from 8 s (bands at 6 k-points) to 22 s (bands at 49 k-points) on 4 vCPUs (AMD EPYC), summing to 48 s.", "r²SCAN+SOC single point with band energies, 6 runs (10 atoms, 25 k-points): from 27 s (bands at 37 k-points) to 56 s (bands at 61 k-points) on 16 vCPUs, summing to 4.3 min.", "r²SCAN+SOC single point with band energies, 2 runs (10 atoms, 25 k-points): 40 s (bands at 7 k-points) and 41 s (bands at 6 k-points) on 4 vCPUs (AMD EPYC).", "Gaussian-process model of a hybrid's correction to the bands, 3 runs: 1 to 3 s each on 4 vCPUs (Intel Xeon), summing to 6 s.", "HSE06+SOC single point with band energies, 4 runs (10 atoms, 25 k-points, light settings): from 1.7 min (bands at 6 k-points) to 2.9 min (bands at 9 k-points) on 32 vCPUs (AMD EPYC), summing to 9.6 min.", "BoltzTraP2, band interpolation and Boltzmann transport, 3 runs (10 atoms, 18 bands): from 23 s to 35 s (both of those: 303 irreducible k-points) on 4 vCPUs (AMD EPYC), summing to 86 s.", "Together these used 6.5 vCPU-hours."]}}